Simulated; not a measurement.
{"formula": "BaAgF4", "space_group": "I4/mcm", "property": "refractive index and optical absorption", "method": {"name": "r²SCAN by independent particles, moved to HSE06's gap, without excitons, local fields, phonons or spin–orbit coupling", "program": "dft", "known_error": "We have no test on magnets, and in our tests on 54 other crystals with direct gaps over 1.2 eV, it missed the refractive index measured below the gap by 3% on average."}, "notes": ["The onsets share the error of HSE06's gap. We have no test on such magnets, and in our tests on 44 magnetic insulators of 3d metals HSE06 missed the measured gap by 0.7 eV on average.", "The remaining notes are on the crystal's structure and ground state.", "r²SCAN can choose the wrong magnetic order, or give one to a crystal that really has none."], "caution": "Some of these results are doubtful; see the notes after them.", "structure": {"cell": {"a": 6.078, "c": 11.474}, "sites": [["Ag", "4d", 0, 0.5, 0], ["Ba", "4a", 0, 0, 0.25], ["F", "16l", 0.1766, 0.6766, 0.125]], "relaxed_in": "r²SCAN", "starting_structure": "a calculated one, made by putting other elements into a structure from the Materials Project or the Crystallography Open Database and relaxing it with the learned potential PET-OMat"}, "values": {"refractive_index_at_long_wavelengths": 1.6, "electronic_permittivity": 2.55, "refractive_index_at_589_nm": 1.63, "refractive_index_at_589_nm_by_polarisation": {"across c": 1.6, "along c": 1.68}, "birefringence_at_long_wavelengths": 0.06, "birefringence_at_589_nm": 0.078, "abbe_number": 21, "onset_of_direct_absorption_at_1_per_μm_eV": 3.17, "onset_above_band_gap_eV": 0.1, "onset_of_direct_absorption_at_10_per_μm_eV": 3.17, "direct_absorption_at_589_nm_per_μm": 0, "efficiency_of_an_ideal_solar_cell_0.5_μm_thick_by_direct_absorption_percent": 0.5}, "ground_state": {"method": "r²SCAN", "program": "dft", "energy_above_hull_meV_per_atom": 0, "magnetic_order": "antiferromagnetic"}, "notes_on_the_results": {"notes": ["Every transition is moved up by 1.75 eV, which makes the least direct gap 3.17 eV, as in HSE06. The band gap in HSE06 is 3.08 eV, and without phonons nothing is absorbed between the two.", "The transition across r²SCAN's least direct gap is weak: its Kane energy 2|p|²/m is 0.01 eV, as a mean over polarisations (0.00 across c and 0.04 along c). Several states lie at each end, and the Kane energy is summed over those at one end. The first transition at that point whose mean Kane energy is 1 eV or more lies 2.53 eV higher. But absorption is strong just above that gap, so the transition across the least direct gap doesn't describe the edge.", "Up to 10 eV, the mean ε₂, smoothed, has peaks of 0.23 at 4.7 eV and 3.3 at 6.2 eV.", "Sunlight (AM1.5G) offers 1.5 mA/cm² above the band gap of 3.08 eV, of which a film 500 nm thick on a mirror, with no reflection at its front, absorbs 0.2 by direct transitions. With only the radiative loss of a perfect absorber with that gap, a film's efficiency would be 0.5%. That is as uncertain as the absorption near the edge.", "The shift exceeds the gap that it corrects, so the strength of the absorption near the edge is uncertain. Where that absorption is strong, the index is uncertain too, even at long wavelengths. In a magnet one shift for all transitions is crude, and those within an ion's own shell, which colour many such crystals, are missing.", "The remaining notes are on the crystal's structure and ground state.", "Without a U, the gap in r²SCAN of a compound with moments on an open d shell can be several times too narrow."]}, "run_times": {"this_property": ["HSE06 single point with band energies (24 atoms, 18 k-points, bands at 5 k-points, spin-polarised): 40 s on 16 vCPUs (AMD EPYC).", "r²SCAN single point with independent-particle optics, 2 runs (24 atoms, 100 k-points, spin-polarised): 30 s (1 k-point for the optics, 53 empty bands) and 7.1 min (105 empty bands) on 16 vCPUs (AMD EPYC).", "Together these used 2.2 vCPU-hours."]}}